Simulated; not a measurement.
{"formula": "Mg2Cr2O7", "space_group": "P-1", "property": "magnetic ordering temperature, exchange couplings and magnons", "method": {"name": "r²SCAN+U (U = 1 eV on Cr) fit to collinear orders' energies, with a classical Monte Carlo", "program": "The DFT code and UppASD 6.0.2", "known_error": "On oxides and fluorides with a U it was mostly too low, and came within a quarter of the measured ordering temperature for 7 of 9 in our first test but only 1 of 11 in a second, where it gave 0.1 to 2 times the measured one, and it was far too high for a ferromagnetic iodide."}, "notes": ["These values belong to the calculated collinear order, which may well not be the real one, and another order would have others.", "The couplings are from the energies of collinear orders, with the relaxed crystal held. 17 runs were made, in cells of up to 44 atoms. The k-meshes have 45 to 84 points.", "The Curie–Weiss temperature is much rougher than an ordering temperature, and can have the wrong sign where couplings compete.", "A coupling's neighbours are the number of such pairs that an atom of its first site has, on average.", "With the same couplings, quantum spins S would have mean-field and Curie–Weiss temperatures (S + 1)/S times as large as these classical ones.", "With a U the couplings and magnons may still be too strong. Classical spins order too low, which can hide that in the temperature.", "An element's sites are numbered as they come in the structure.", "The remaining notes are on the crystal's structure and ground state.", "r²SCAN+U can choose the wrong magnetic order, or give one to a crystal that really has none."], "caution": "Some of these results are doubtful; see the notes after them.", "structure": {"cell": {"a": 4.9, "b": 5.409, "c": 10.525, "alpha": 103.39, "beta": 101.01, "gamma": 97.87}, "sites": [["Mg", "2i", 0.0089, 0.2836, 0.0814], ["Mg", "2i", 0.0768, 0.2927, 0.588], ["Cr", "2i", 0.3403, 0.3202, 0.8789], ["Cr", "2i", 0.4654, 0.1408, 0.3544], ["O", "2i", 0.1149, 0.4623, 0.7774], ["O", "2i", 0.1725, 0.0724, 0.9269], ["O", "2i", 0.2089, 0.064, 0.4316], ["O", "2i", 0.2678, 0.6325, 0.5418], ["O", "2i", 0.2874, 0.5657, 0.0378], ["O", "2i", 0.3408, 0.2512, 0.2331], ["O", "2i", 0.4098, 0.1219, 0.7049]], "relaxed_in": "r²SCAN+U (U = 1 eV on Cr)", "starting_structure": "a guess, made by putting other elements into another crystal's structure, and relaxing or resizing it with learned potentials"}, "values": {"curie_temperature_K": null, "mean_field_temperature_K": 74, "curie_weiss_temperature_K": 74, "model_keeps_the_order": null, "magnon_bandwidth_meV": null, "mean_spins_with_what_they_induce_μB": {"Cr1": 2.0}, "chief_couplings": [{"pair": "Cr1–Cr1", "distance_Å": 2.84, "neighbours": 1, "J_meV": 14.9}, {"pair": "Cr1–Cr1", "distance_Å": 4.9, "neighbours": 2, "J_meV": 0.7}, {"pair": "Cr1–Cr1", "distance_Å": 4.9, "neighbours": 1, "J_meV": -0.2}, {"pair": "Cr1–Cr1", "distance_Å": 5.0, "neighbours": 1, "J_meV": 0.34}, {"pair": "Cr1–Cr1", "distance_Å": 5.41, "neighbours": 2, "J_meV": 0.2}, {"pair": "Cr1–Cr1", "distance_Å": 5.81, "neighbours": 1, "J_meV": 2.0}, {"pair": "Cr1–Cr1", "distance_Å": 6.78, "neighbours": 2, "J_meV": 0.17}, {"pair": "Cr1–Cr1", "distance_Å": 7.79, "neighbours": 1, "J_meV": -0.01}]}, "ground_state": {"method": "r²SCAN+U", "program": "dft", "energy_above_hull_meV_per_atom": 47, "magnetic_order": "ferromagnetic", "kind_of_order_is_decided_in_this_method": false}, "notes_on_the_results": {"notes": ["They are fitted to E = −Σ J e·e over pairs of unit vectors, so a positive J favours parallel spins. There are 8 couplings, out to 7.8 Å, which take in those of longer bonds. The fit has no separate term for 2 bonds within that reach. The fit misses the energies by 0.01 meV per spin, where those energies span 19 meV per spin.", "All of one atom's couplings add up to: Cr1 +19.1 meV.", "Cooled in UppASD, the model ends in another collinear order, 0.01 meV per spin below this order. That gain is 0.1% of the cooled state's energy. In that state the Cr1–Cr1 pairs at 7.79 Å that are parallel in this order have a mean cosine of −1.00. The gain is under twice what the fit misses its own energies by, so it doesn't show which state is really lower.", "In a classical Monte Carlo (UppASD) the cooled state orders at 15 K, against 74 K in mean field. Since that state isn't the collinear order that was calculated, only the mean-field figure, which is nearly the same for both, is given as a value. In one direction its order has next to no stiffness, since its layers or chains are hardly coupled or since couplings cancel, and a lone layer or chain of such spins never quite orders. So the Monte Carlo's figure is only an estimate: the temperature at which the order spreads across the finite sample that was simulated, or across one of its layers. Whether and where the real crystal orders would depend on its anisotropy and on quantum fluctuations, which are left out.", "The remaining notes are on the crystal's structure and ground state.", "The magnetic order is undecided, since the lowest states are too close to rank with confidence.", "The gap depends on the order: in r²SCAN+U and on the same k-points, another state, with opposed spins and no net moment, has a gap that is 0.06 eV wider.", "In our tests on oxides of tetravalent or pentavalent Cr, so narrow a gap in r²SCAN with a U was typically a quarter of HSE06's. So it may be several times too narrow, though the only one that we could set against measurement was too wide."]}, "run_times": {"this_property": ["r²SCAN+U single point, 17 runs (spin-polarised): from 18 s (22 atoms, 84 k-points) to 48 s (44 atoms, 48 k-points) on 16 vCPUs (AMD EPYC), summing to 11 min.", "UppASD, classical Heisenberg Monte Carlo temperature scan with the model's ground state and spin waves (2 spins and 11 couplings per cell, supercells of some thousands of spins): 50 s on 16 vCPUs (AMD EPYC).", "Together these used 3.2 vCPU-hours."]}}